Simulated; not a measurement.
{"formula": "La5Y4Mg", "space_group": "P4/mmm", "property": "orbital make-up of the electronic states", "method": {"name": "r²SCAN, with Löwdin's projections of the states", "program": "our DFT code", "known_error": "In our tests on 61 crystals, our DFT code and VASP agreed within 0.05 eV on a centre and 1 point on a share nine times in ten, but another choice of orbitals often changes a share by 10 to 60% of itself, and typically moves a centre by 0.1 eV, or by 0.3 for an early metal's d and 0.7 for a metal's p."}, "notes": ["Our DFT code projects the states on free atoms' orbitals, made orthogonal by Löwdin's method, and our own script averages over energy, so counts and shares are approximate.", "A shell's centre is the mean energy of the middle 80% of its filled states, over all its element's atoms, and its marks are the means around their 10% and 90% points. Its count includes its share of the bonds, so a formally empty shell has one too.", "Energies are from the Fermi level, and states are counted down to −12 eV, or −17 for La 5d and Y 4d. A shell may have gaps between its marks, so its centre is a mean and needn't be a level. Weight in a distant band can pull a mark far out, and the centre too.", "Densities of states are of both spins, and are converged to about 5%, except beside narrow peaks and in dips. Those at the Fermi level are averaged over about 0.1 eV, so beside a steep edge they take in its tail.", "The rest of the states lies in shells that aren't named, such as most elements' outer s, or in no orbital, as between the atoms. Most metals' empty p shells aren't projected on, so their neighbours' counts and shares take in part of that weight.", "The d shells of La and Y are wide enough to take in part of the neighbours' states, so their weight in the filled states and at the Fermi level can be too high.", "The f shell of La is empty in the free atom, so its count is mixed in from other states, and its weight in the filled states and at the Fermi level depends much on the projection.", "The remaining notes are on the crystal's structure and ground state.", "r²SCAN can give a metal moments that are too large, or that the real one lacks, and can choose the wrong order."], "structure": {"cell": {"a": 3.813, "c": 24.135}, "sites": [["La", "1a", 0, 0, 0], ["La", "2g", 0, 0, 0.2047], ["La", "2g", 0, 0, 0.4105], ["Y", "2h", 0.5, 0.5, 0.1023], ["Y", "2h", 0.5, 0.5, 0.3065], ["Mg", "1d", 0.5, 0.5, 0.5]], "relaxed_in": "r²SCAN", "starting_structure": "a calculated one from the Alexandria database"}, "values": {"filled_shells": {"La 5d": {"electrons_per_atom": 2.5, "centre_eV": -0.98, "lower_mark_eV": -2.1, "upper_mark_eV": -0.2}, "La 4f": {"electrons_per_atom": 0.1, "centre_eV": -0.57, "lower_mark_eV": -1.3, "upper_mark_eV": -0.1}, "Y 4d": {"electrons_per_atom": 1.9, "centre_eV": -0.82, "lower_mark_eV": -1.7, "upper_mark_eV": -0.2}}, "states_at_the_fermi_level_per_eV_per_atom": 0.93, "mean_states_per_eV_per_atom_in_ranges_from_the_fermi_level": {"−1.5 to 0 eV": 1.29, "−0.3 to 0 eV": 1.01, "0 to 0.3 eV": 0.95, "0 to 1.5 eV": 1.51}, "shares_at_the_fermi_level_percent": {"La 5d": 49, "Y 4d": 33, "La 4f": 5, "the rest": 13}, "states_at_the_fermi_level_per_eV_per_atom_of_its_element": {"La 5d": 0.92, "La 4f": 0.098, "Y 4d": 0.76}}, "ground_state": {"method": "r²SCAN", "program": "our DFT code", "energy_above_hull_meV_per_atom": 27, "magnetic_order": "antiferromagnetic"}, "notes_on_the_results": {"notes": ["Within 1.5 eV of the Fermi level the density of states, per eV and atom and averaged over about 0.1 eV, is highest (2.35) at +1.40 eV. Within 1.5 eV of the Fermi level it is lowest (0.77) at the lower end of that range."]}, "run_times": {"this_property": ["Our DFT code, r²SCAN single point with density of states (10 atoms, 243 k-points, 867-point k-mesh for the density of states, spin-polarised): 5.6 min on 16 vCPUs (AMD EPYC)."]}}